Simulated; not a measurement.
{"formula": "RuBi4I2", "space_group": "I4/m", "property": "Bader charges", "method": {"name": "r²SCAN+rVV10, with Bader's analysis of the density", "program": "our DFT code", "known_error": "In our tests on over 100 crystals, our DFT code's and VASP's mean charges of an element differed by 0.01 e in the median, and by about 0.3 e at most, in perchlorates, where our DFT code's match a calculation with all the electrons."}, "notes": ["Sites are numbered by element in the order of the structure's list, and are given only where an element's atoms differ by 0.05 e or more.", "A Bader charge is not an oxidation state: in a salt it's usually smaller, and in an alloy it also counts how the atoms share the space.", "Our own script averages the atoms' charges, and gives any maximum of the density on a bond between two like atoms of a non-metal or metalloid to those atoms.", "The values leave out spin–orbit coupling."], "caution": "The crystal's structure or ground state is in some doubt; see the notes after the results.", "structure": {"cell": {"a": 11.89, "c": 6.785}, "sites": [["Ru", "4e", 0, 0, 0.2098], ["Bi", "8h", 0.0923, 0.177, 0], ["Bi", "8h", 0.3334, 0.4349, 0], ["I", "8h", 0.1066, 0.6446, 0]], "relaxed_in": "r²SCAN+rVV10", "starting_structure": "a calculated one from the Materials Project"}, "values": {"mean_charges_e": {"Ru": -0.57, "Bi": 0.39, "I": -0.5}, "charges_of_unlike_sites_e": {"Bi1": 0.52, "Bi2": 0.26}, "mean_basin_volumes_Å3": {"Ru": 18.5, "Bi": 31.4, "I": 47.8}}, "ground_state": {"method": "r²SCAN+rVV10", "program": "our DFT code", "energy_above_hull_meV_per_atom": 0, "magnetic_order": "none"}, "notes_on_the_results": {"notes": ["The remaining notes are on the crystal's structure and ground state.", "Spin–orbit coupling narrows the gap in r²SCAN+rVV10 little, if at all. In our tests on such compounds of Pb, Bi or Po, that gap was typically 20 to 30% narrower than HSE06's, which may itself be too wide."]}, "run_times": {"this_property": ["Our DFT code, r²SCAN+rVV10 single point with Bader charges (14 atoms, 96 k-points): 17 s on 16 vCPUs (AMD EPYC)."]}}